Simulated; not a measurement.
{"formula": "Ba5Se4S", "space_group": "Immm", "property": "Raman spectrum", "method": {"name": "harmonic modes at Γ, from force constants by displacements in r²SCAN+rVV10, and Born charges and Raman tensors by perturbation theory in r²SCAN, with Placzek's formula for a powder's areas at 532 nm and 300 K, off resonance", "program": "The DFT code, with our own scripts for the modes, their symmetries and their areas", "known_error": "In our tests on 40 insulators, half of 110 measured Raman lines were met within 1.4%, and nine in ten within 7%; the line of largest area was the one that is measured strongest in 8 of 10 crystals (whose spectra we took from memory), and no efficiency was set against a measured one."}, "notes": ["Strongest means of largest area. Widths aren't calculated, and a narrow line may stand taller.", "Only a few kinds of bond are examined in naming a mode's motion, so it may also stretch others.", "The remaining notes are on the crystal's structure and ground state.", "The gap in r²SCAN+rVV10 is typically 20 to 30% too narrow, by our tests."], "caution": "Some of these results are doubtful; see the notes after them.", "structure": {"cell": {"a": 4.64, "b": 6.57, "c": 23.216}, "sites": [["Ba", "2a", 0, 0, 0], ["Ba", "4i", 0, 0, 0.2007], ["Ba", "4i", 0, 0, 0.4036], ["Se", "4j", 0.5, 0, 0.0996], ["Se", "4j", 0.5, 0, 0.3016], ["S", "2d", 0.5, 0, 0.5]], "relaxed_in": "r²SCAN+rVV10", "starting_structure": "a calculated one from the Alexandria database"}, "values": {"lines_allowed_by_symmetry": 12, "strongest_line_cm-1": 79, "strongest_line_percent_of_area": 33, "strongest_line_efficiency_1e-9_per_cm_per_sr": 2.3, "total_efficiency_1e-9_per_cm_per_sr": 6.9, "lines": [{"frequency_cm-1": 51, "symmetry": "B3g", "area_percent_of_strongest": "<1", "kinetic_energy_and_motion": "Ba 64%, Se 36%"}, {"frequency_cm-1": 62, "symmetry": "B2g", "area_percent_of_strongest": 3, "kinetic_energy_and_motion": "Ba 73%, Se 27%"}, {"frequency_cm-1": 67, "symmetry": "B2g", "area_percent_of_strongest": 9, "kinetic_energy_and_motion": "Ba 89%"}, {"frequency_cm-1": 79, "symmetry": "Ag", "area_percent_of_strongest": 100, "kinetic_energy_and_motion": "Ba 70%, Se 30%"}, {"frequency_cm-1": 85, "symmetry": "B3g", "area_percent_of_strongest": 3, "kinetic_energy_and_motion": "Ba 68%, Se 32%"}, {"frequency_cm-1": 94, "symmetry": "Ag", "area_percent_of_strongest": 67, "kinetic_energy_and_motion": "Ba 70%, Se 30%"}, {"frequency_cm-1": 108, "symmetry": "B2g", "area_percent_of_strongest": 4, "kinetic_energy_and_motion": "Se 89%; stretches Ba–Se"}, {"frequency_cm-1": 114, "symmetry": "B2g", "area_percent_of_strongest": 6, "kinetic_energy_and_motion": "Se 74%, Ba 26%; stretches Ba–Se"}, {"frequency_cm-1": 122, "symmetry": "B3g", "area_percent_of_strongest": 2, "kinetic_energy_and_motion": "Se 64%, Ba 36%; stretches Ba–Se"}, {"frequency_cm-1": 125, "symmetry": "Ag", "area_percent_of_strongest": 6, "kinetic_energy_and_motion": "Se 70%, Ba 30%; stretches Ba–Se"}, {"frequency_cm-1": 127, "symmetry": "B3g", "area_percent_of_strongest": 9, "kinetic_energy_and_motion": "Se 68%, Ba 32%; stretches Ba–Se"}, {"frequency_cm-1": 153, "symmetry": "Ag", "area_percent_of_strongest": 96, "kinetic_energy_and_motion": "Se 70%, Ba 30%; stretches Ba–Se"}], "optical_modes_by_where_symmetry_allows_them": {"Raman": "4Ag + 4B2g + 4B3g", "infrared": "5B1u + 5B2u + 5B3u"}, "mean_electronic_permittivity": 4.72}, "ground_state": {"method": "r²SCAN+rVV10", "program": "dft", "energy_above_hull_meV_per_atom": 4, "magnetic_order": "none"}, "notes_on_the_results": {"notes": ["The line at 153 cm⁻¹ is 96% as strong as the strongest, so a small error could make them change places.", "In the vibration at 79 cm⁻¹, with the largest move of an atom taken as 0.1 Å, the first-order changes of length include 0.00 to +0.04 Å for Ba–S (3.22 to 3.28 Å long, and changing most at 3.22) and −0.04 to +0.02 Å for Ba–Se (3.28 to 3.31 Å long, and changing most at 3.28).", "For the three strongest lines, the sites with at least 15% of the kinetic energy are: Ba2 (51%), Se2 (22%) and Ba3 (19%) in the Ag line at 79 cm⁻¹; Se1 (53%), Ba3 (21%) and Se2 (17%) in the Ag line at 153 cm⁻¹; Ba3 (50%), Se1 (21%) and Ba2 (20%) in the Ag line at 94 cm⁻¹. An element's sites are numbered in the structure's order.", "With a least direct gap of only 2.39 eV in r²SCAN+rVV10, the Raman strengths are rough, and in our test a gap of 1.2 eV gave ZnO the wrong strongest line. They grow fast as a gap narrows, so any error in the gap shows in them, and a laser of 2.33 eV that is near the real gap, or above it, gives other strengths, by resonance.", "A separate calculation of its harmonic spectrum, by frozen waves, found no imaginary mode at its own wavevectors."]}, "run_times": {"this_property": ["r²SCAN+rVV10 finite-difference Γ-point phonons with their ground state (10 atoms, 40 k-points): 32 s on 16 vCPUs (AMD EPYC).", "r²SCAN DFPT permittivity and Born charges with their ground state (10 atoms, 40 k-points, further k-points of its own for the field's response): 21 s on 16 vCPUs (AMD EPYC).", "r²SCAN DFPT Raman tensors and χ⁽²⁾ with their ground state (10 atoms, 25 k-points, 200-point k-mesh for the density and further k-points of its own for the field's response): 3.8 min on 16 vCPUs (Intel Xeon).", "Together these used 75 vCPU-minutes."]}}